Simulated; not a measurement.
{"formula": "Bi2Ta3S6", "space_group": "P6_3/mcm", "property": "shifts of the vibrations at Γ with pressure", "method": {"name": "harmonic modes at Γ, from force constants by perturbation theory in r²SCAN, in cells with 2% less and more volume, with the shape and atoms relaxed", "program": "The DFT code, with our own scripts for the modes and their slopes", "known_error": "In our only test on a metal, Sb, the slope was nearly twice the measured one, while in 14 insulators without moments, half of 62 measured slopes, all under 10 cm⁻¹ per GPa, were met within 0.4."}, "notes": ["A Grüneisen parameter is −d ln ν/d ln V, and a slope is that times the frequency over the bulk modulus, both at zero pressure and 0 K.", "Under 50 cm⁻¹ neither a Grüneisen parameter nor a slope counts as a value, since a small error in the forces can change them much.", "In our tests, two codes' Grüneisen parameters differed by up to 0.15 for lines above 170 cm⁻¹, and mostly by up to 0.4 for those from 90 to 150, and none under 90 was compared. For a line near 90 cm⁻¹ that pressure softens fast, they were −5.9 and −4.4.", "In our tests on 20 non-magnetic metals in r²SCAN, 1.5 times the k-points along each axis changed the highest line's Grüneisen parameter by 3% or less in 18, and by 10 and 14% in the other two.", "The k-points can move a metal's low modes far: in our tests a denser mesh raised one by half in one metal, and made a large imaginary one real in another.", "The vibrations are calculated without spin–orbit coupling, which can shift them with such heavy atoms."], "caution": "Some of these results are doubtful; see the notes after them.", "structure": {"cell": {"a": 5.749, "c": 17.434}, "sites": [["Bi", "4d", "1/3", "2/3", 0], ["Ta", "6g", 0.3264, 0, 0.25], ["S", "4e", 0, 0, 0.1587], ["S", "8h", "1/3", "2/3", 0.1622]], "relaxed_in": "r²SCAN", "starting_structure": "a calculated one from the Materials Project"}, "values": {"highest_mode_slope_cm-1_per_GPa": 5.4, "highest_mode_gruneisen_parameter": 1.02, "least_gruneisen_parameter_of_modes_from_50_cm-1": 0.15, "modes": [{"frequency_cm-1": 16, "symmetry": "E2g", "allowed_in": "Raman", "gruneisen_parameter": null, "slope_cm-1_per_GPa": null, "kinetic_energy_and_motion": "Ta 74%, S 26%"}, {"frequency_cm-1": 27, "symmetry": "E2u", "allowed_in": "neither Raman nor infrared", "gruneisen_parameter": null, "slope_cm-1_per_GPa": null, "kinetic_energy_and_motion": "Bi 100%"}, {"frequency_cm-1": 33, "symmetry": "E1u", "allowed_in": "infrared", "gruneisen_parameter": null, "slope_cm-1_per_GPa": null, "kinetic_energy_and_motion": "Bi 64%, Ta 27%"}, {"frequency_cm-1": 59, "symmetry": "B1u", "allowed_in": "neither Raman nor infrared", "gruneisen_parameter": 5.5, "slope_cm-1_per_GPa": 4.3, "kinetic_energy_and_motion": "Bi 98%"}, {"frequency_cm-1": 66, "symmetry": "A2g", "allowed_in": "neither Raman nor infrared", "gruneisen_parameter": 3.0, "slope_cm-1_per_GPa": 2.7, "kinetic_energy_and_motion": "Bi 94%"}, {"frequency_cm-1": 72, "symmetry": "B2g", "allowed_in": "neither Raman nor infrared", "gruneisen_parameter": 3.2, "slope_cm-1_per_GPa": 3.0, "kinetic_energy_and_motion": "Ta 77%, S 23%"}, {"frequency_cm-1": 73, "symmetry": "B1g", "allowed_in": "neither Raman nor infrared", "gruneisen_parameter": 3.2, "slope_cm-1_per_GPa": 3.1, "kinetic_energy_and_motion": "Bi 100%"}, {"frequency_cm-1": 80, "symmetry": "A2u", "allowed_in": "infrared", "gruneisen_parameter": 5.1, "slope_cm-1_per_GPa": 5.4, "kinetic_energy_and_motion": "Bi 63%, Ta 28%"}, {"frequency_cm-1": 96, "symmetry": "E2g", "allowed_in": "Raman", "gruneisen_parameter": 1.6, "slope_cm-1_per_GPa": 2.0, "kinetic_energy_and_motion": "Bi 99%"}, {"frequency_cm-1": 96, "symmetry": "E1g", "allowed_in": "Raman", "gruneisen_parameter": 1.6, "slope_cm-1_per_GPa": 2.0, "kinetic_energy_and_motion": "Bi 99%"}, {"frequency_cm-1": 124, "symmetry": "E1u", "allowed_in": "infrared", "gruneisen_parameter": 1.2, "slope_cm-1_per_GPa": 1.9, "kinetic_energy_and_motion": "Ta 88%"}, {"frequency_cm-1": 128, "symmetry": "E2g", "allowed_in": "Raman", "gruneisen_parameter": 1.2, "slope_cm-1_per_GPa": 2.1, "kinetic_energy_and_motion": "Ta 88%"}, {"frequency_cm-1": 137, "symmetry": "E2u", "allowed_in": "neither Raman nor infrared", "gruneisen_parameter": 0.4, "slope_cm-1_per_GPa": 0.7, "kinetic_energy_and_motion": "Ta 88%"}, {"frequency_cm-1": 137, "symmetry": "E1g", "allowed_in": "Raman", "gruneisen_parameter": 0.4, "slope_cm-1_per_GPa": 0.8, "kinetic_energy_and_motion": "Ta 87%"}, {"frequency_cm-1": 147, "symmetry": "B2u", "allowed_in": "neither Raman nor infrared", "gruneisen_parameter": 1.0, "slope_cm-1_per_GPa": 1.9, "kinetic_energy_and_motion": "Ta 94%"}, {"frequency_cm-1": 150, "symmetry": "A2g", "allowed_in": "neither Raman nor infrared", "gruneisen_parameter": 1.1, "slope_cm-1_per_GPa": 2.2, "kinetic_energy_and_motion": "Ta 88%"}, {"frequency_cm-1": 151, "symmetry": "A1g", "allowed_in": "Raman", "gruneisen_parameter": 0.8, "slope_cm-1_per_GPa": 1.6, "kinetic_energy_and_motion": "Ta 92%"}, {"frequency_cm-1": 153, "symmetry": "B1u", "allowed_in": "neither Raman nor infrared", "gruneisen_parameter": 0.9, "slope_cm-1_per_GPa": 1.9, "kinetic_energy_and_motion": "Ta 90%"}, {"frequency_cm-1": 262, "symmetry": "E2u", "allowed_in": "neither Raman nor infrared", "gruneisen_parameter": 0.63, "slope_cm-1_per_GPa": 2.2, "kinetic_energy_and_motion": "S 100%; stretches Ta–S"}, {"frequency_cm-1": 263, "symmetry": "E1g", "allowed_in": "Raman", "gruneisen_parameter": 0.6, "slope_cm-1_per_GPa": 2.1, "kinetic_energy_and_motion": "S 100%; stretches Ta–S"}, {"frequency_cm-1": 306, "symmetry": "A2u", "allowed_in": "infrared", "gruneisen_parameter": 0.98, "slope_cm-1_per_GPa": 3.9, "kinetic_energy_and_motion": "S 100%; stretches Ta–S"}, {"frequency_cm-1": 309, "symmetry": "B1g", "allowed_in": "neither Raman nor infrared", "gruneisen_parameter": 1.57, "slope_cm-1_per_GPa": 6.4, "kinetic_energy_and_motion": "S 100%; stretches Ta–S"}, {"frequency_cm-1": 313, "symmetry": "B2g", "allowed_in": "neither Raman nor infrared", "gruneisen_parameter": 1.11, "slope_cm-1_per_GPa": 4.6, "kinetic_energy_and_motion": "S 100%; stretches Ta–S"}, {"frequency_cm-1": 317, "symmetry": "E2u", "allowed_in": "neither Raman nor infrared", "gruneisen_parameter": 0.91, "slope_cm-1_per_GPa": 3.8, "kinetic_energy_and_motion": "S 88%; stretches Ta–S"}, {"frequency_cm-1": 318, "symmetry": "E1g", "allowed_in": "Raman", "gruneisen_parameter": 0.89, "slope_cm-1_per_GPa": 3.7, "kinetic_energy_and_motion": "S 88%; stretches Ta–S"}, {"frequency_cm-1": 321, "symmetry": "E1u", "allowed_in": "infrared", "gruneisen_parameter": 0.56, "slope_cm-1_per_GPa": 2.4, "kinetic_energy_and_motion": "S 79%, Ta 21%; stretches Ta–S"}, {"frequency_cm-1": 322, "symmetry": "E2g", "allowed_in": "Raman", "gruneisen_parameter": 0.52, "slope_cm-1_per_GPa": 2.2, "kinetic_energy_and_motion": "S 79%, Ta 21%; stretches Ta–S"}, {"frequency_cm-1": 327, "symmetry": "E1u", "allowed_in": "infrared", "gruneisen_parameter": 0.87, "slope_cm-1_per_GPa": 3.8, "kinetic_energy_and_motion": "S 84%, Ta 16%; stretches Ta–S"}, {"frequency_cm-1": 328, "symmetry": "E2g", "allowed_in": "Raman", "gruneisen_parameter": 0.89, "slope_cm-1_per_GPa": 3.9, "kinetic_energy_and_motion": "S 84%, Ta 16%; stretches Ta–S"}, {"frequency_cm-1": 333, "symmetry": "E1u", "allowed_in": "infrared", "gruneisen_parameter": 0.72, "slope_cm-1_per_GPa": 3.2, "kinetic_energy_and_motion": "S 99%; stretches Ta–S"}, {"frequency_cm-1": 333, "symmetry": "E2g", "allowed_in": "Raman", "gruneisen_parameter": 0.7, "slope_cm-1_per_GPa": 3.1, "kinetic_energy_and_motion": "S 99%; stretches Ta–S"}, {"frequency_cm-1": 335, "symmetry": "E2u", "allowed_in": "neither Raman nor infrared", "gruneisen_parameter": 0.71, "slope_cm-1_per_GPa": 3.1, "kinetic_energy_and_motion": "S 100%; stretches Ta–S"}, {"frequency_cm-1": 336, "symmetry": "E1g", "allowed_in": "Raman", "gruneisen_parameter": 0.71, "slope_cm-1_per_GPa": 3.1, "kinetic_energy_and_motion": "S 100%; stretches Ta–S"}, {"frequency_cm-1": 337, "symmetry": "A1u", "allowed_in": "neither Raman nor infrared", "gruneisen_parameter": 1.75, "slope_cm-1_per_GPa": 7.8, "kinetic_energy_and_motion": "S 100%; stretches Ta–S"}, {"frequency_cm-1": 369, "symmetry": "B1u", "allowed_in": "neither Raman nor infrared", "gruneisen_parameter": 0.26, "slope_cm-1_per_GPa": 1.2, "kinetic_energy_and_motion": "S 92%; stretches Ta–S"}, {"frequency_cm-1": 372, "symmetry": "A1g", "allowed_in": "Raman", "gruneisen_parameter": 0.15, "slope_cm-1_per_GPa": 0.8, "kinetic_energy_and_motion": "S 92%; stretches Ta–S"}, {"frequency_cm-1": 376, "symmetry": "A2g", "allowed_in": "neither Raman nor infrared", "gruneisen_parameter": 0.95, "slope_cm-1_per_GPa": 4.7, "kinetic_energy_and_motion": "S 93%; stretches Ta–S"}, {"frequency_cm-1": 376, "symmetry": "B1u", "allowed_in": "neither Raman nor infrared", "gruneisen_parameter": 0.81, "slope_cm-1_per_GPa": 4.0, "kinetic_energy_and_motion": "S 100%; stretches Ta–S"}, {"frequency_cm-1": 385, "symmetry": "B2g", "allowed_in": "neither Raman nor infrared", "gruneisen_parameter": 1.17, "slope_cm-1_per_GPa": 6.0, "kinetic_energy_and_motion": "S 77%, Ta 23%; stretches Ta–S"}, {"frequency_cm-1": 396, "symmetry": "A2u", "allowed_in": "infrared", "gruneisen_parameter": 0.87, "slope_cm-1_per_GPa": 4.5, "kinetic_energy_and_motion": "S 75%, Ta 25%; stretches Ta–S"}, {"frequency_cm-1": 397, "symmetry": "B2u", "allowed_in": "neither Raman nor infrared", "gruneisen_parameter": 1.15, "slope_cm-1_per_GPa": 6.0, "kinetic_energy_and_motion": "S 94%; stretches Ta–S"}, {"frequency_cm-1": 398, "symmetry": "A1g", "allowed_in": "Raman", "gruneisen_parameter": 1.02, "slope_cm-1_per_GPa": 5.4, "kinetic_energy_and_motion": "S 99%; stretches Ta–S"}], "bulk_modulus_GPa": 76, "percent_change_of_axes_for_1_percent_of_volume": {"a": 0.3, "c": 0.39}}, "ground_state": {"method": "r²SCAN", "program": "dft", "energy_above_hull_meV_per_atom": 0, "magnetic_order": "none"}, "notes_on_the_results": {"notes": ["If it's really a metal, free electrons largely hide the infrared lines.", "The lowest frequency is too near zero to tell whether the crystal would distort, since for such a vibration a real one under 20 cm⁻¹ can't be told from an imaginary one.", "A separate calculation of its harmonic spectrum, by frozen waves, found no imaginary mode at its own wavevectors."]}, "run_times": {"this_property": ["r²SCAN relaxation in a fixed cell, 3 runs (22 atoms, 243 k-points): from 34 s (2 steps) to 65 s (4 steps) on 4 vCPUs (AMD EPYC), summing to 2.7 min.", "r²SCAN relaxation in a fixed cell, 2 runs (22 atoms, 243 k-points): 9 s (1 step) and 20 s (3 steps) on 16 vCPUs (AMD EPYC).", "r²SCAN DFPT Γ-point phonons with their ground state, 3 runs (22 atoms, 243 k-points): 34 to 45 min each on 16 vCPUs (AMD EPYC), summing to 1.9 h.", "Together these used 31 vCPU-hours."]}}